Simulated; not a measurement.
{"material": "amorphous Sb₃₄As₁₃Se₅₃", "nominal_atomic_percent": {"As": 13.0, "Sb": 34.0, "Se": 53.0}, "how_its_cells_were_made": "A learned potential (a NEP) cooled 6 melts of about 100 atoms (starting temperature 1200 K) at 0.7 K/ps, under 0.3 GPa, and another, PET-MAD, annealed them. VASP, in r²SCAN+rVV10 without spin, then relaxed each glass's atoms and volume at 0 K. The melts were cooled under a load, which was chosen to bring six trial glasses near their measured densities. So fast a quench leaves more disorder than a real glass has, and the composition may really crystallise or unmix.", "cell": "Number 4 of 6. One cell's values scatter about the glass's.", "atoms_in_the_cell": {"As": 13, "Sb": 35, "Se": 54}, "structure": {"method": "A learned potential's quench, last relaxed in r²SCAN+rVV10 by our DFT code.", "cubic_cell_side_angstrom": 14.593, "positions_angstrom": {"As": [[14.58, 11.89, 8.01], [4.49, 11.33, 1.64], [14.14, 11.98, 10.47], [6.87, 11.1, 2.26], [7.36, 8.93, 1.08], [13.15, 9.78, 10.72], [4.42, 10.48, 13.9], [0.31, 7.19, 4.51], [4.0, 12.78, 13.13], [2.1, 14.0, 11.08], [14.29, 5.49, 6.2], [6.93, 4.53, 0.46], [1.76, 8.6, 5.93]], "Sb": [[12.49, 1.97, 5.42], [11.22, 6.99, 6.26], [9.05, 4.82, 3.79], [10.51, 3.52, 13.72], [6.42, 4.84, 10.31], [1.4, 8.67, 0.11], [9.87, 2.87, 9.19], [1.64, 12.61, 14.52], [3.59, 5.29, 5.06], [12.3, 7.48, 0.59], [5.44, 13.06, 9.6], [7.29, 0.71, 6.43], [9.45, 6.84, 10.31], [7.08, 1.5, 11.73], [13.89, 2.88, 1.36], [9.51, 12.14, 5.34], [12.06, 13.62, 10.88], [12.68, 11.43, 3.75], [1.85, 2.05, 4.34], [6.88, 9.71, 8.66], [6.99, 10.2, 13.29], [8.17, 8.45, 4.15], [13.48, 2.69, 11.13], [2.6, 10.02, 3.75], [2.38, 2.5, 9.35], [4.37, 6.98, 13.71], [11.2, 14.47, 1.4], [2.98, 2.26, 0.32], [11.27, 10.11, 8.84], [2.86, 12.88, 6.1], [6.0, 1.61, 2.92], [4.01, 7.66, 9.37], [5.16, 13.76, 0.7], [1.24, 8.29, 8.95], [12.34, 10.29, 13.22]], "Se": [[11.86, 13.24, 5.45], [9.68, 1.03, 7.34], [11.93, 4.7, 11.87], [7.23, 13.54, 11.39], [2.35, 7.71, 11.34], [12.41, 2.41, 8.77], [5.01, 4.34, 13.51], [7.7, 6.17, 8.5], [13.39, 10.02, 7.12], [3.57, 1.36, 11.43], [10.24, 7.18, 3.26], [1.06, 10.62, 12.97], [11.62, 6.79, 8.88], [12.68, 1.2, 14.28], [10.09, 11.04, 3.06], [11.8, 4.93, 1.1], [13.65, 4.07, 4.37], [10.55, 8.31, 13.39], [4.25, 3.46, 2.36], [6.93, 6.18, 4.43], [7.67, 2.27, 0.87], [10.88, 12.44, 12.89], [0.82, 4.27, 10.44], [1.37, 0.88, 2.0], [1.81, 4.64, 6.88], [14.24, 7.15, 13.51], [7.16, 12.2, 7.85], [3.87, 0.57, 5.1], [6.4, 7.73, 12.34], [0.66, 0.47, 9.41], [4.01, 7.72, 5.8], [11.33, 1.95, 3.03], [8.18, 14.12, 4.28], [4.57, 11.18, 5.28], [4.2, 5.06, 9.01], [0.13, 9.61, 2.07], [9.7, 1.53, 11.5], [10.69, 12.64, 8.97], [1.26, 12.23, 4.15], [1.15, 3.97, 14.35], [5.19, 7.96, 1.49], [0.66, 14.44, 12.98], [9.28, 8.73, 6.54], [6.62, 2.39, 9.31], [2.06, 10.78, 8.66], [10.14, 4.64, 6.16], [13.27, 13.01, 1.78], [8.81, 9.44, 10.45], [8.58, 5.28, 13.44], [6.89, 2.94, 5.04], [1.89, 5.97, 3.22], [5.13, 10.61, 10.42], [7.55, 12.69, 0.49], [0.1, 0.56, 5.54]]}}, "density": {"method": "The volume that VASP's r²SCAN+rVV10 gave after the learned potential's quench.", "known_error": "It was about 4% under the measured density in 32 chalcogenide glasses and films.", "g_per_cm3": 5.08}, "thermal_conductivity": {"method": "Calculated by the harmonic theory of Allen and Feldman, in r²SCAN+rVV10 without spin, by our plane-wave PAW DFT code. That relaxed the cell's atoms again at its volume, to 0.003 eV/Å, and found its force constants by perturbation theory, at 300 eV and Γ. They were interpolated to 4×4×4 wavevectors, with the long-ranged forces of the Born charges. A mode's diffusivity sums its couplings to the others by the heat flux, and we gave that sum's delta function a Gaussian's standard deviation of 0.33 meV, which is four spacings of the lower half of the modes. The modes have Bose–Einstein statistics, and the structure is frozen at every temperature. Anharmonicity, the long free paths of sound waves, any electrons' heat and a film's interfaces are left out.", "known_error": "It usually reads low, and it failed its check on changes. For about 35 chalcogenide glasses and films at room temperature, it gave a median of about 0.75 of the measured value, and 0.6 to 1.15 for eight in ten. Most bulk selenides read about 0.7, as did Ge₂Sb₂Te₅, the best-measured film, while one laboratory's films and two Te-rich glasses mostly read high. It followed the changes among bulk Ge–Ga–Se glasses, but among like tellurides it did worse than assuming none. Other temperatures are unchecked, and many such glasses soften or crystallise below 600 K.", "at_300_k_w_per_m_k": 0.15, "along_x_y_and_z_at_300_k_w_per_m_k": [0.155, 0.158, 0.136], "by_temperature_w_per_m_k": {"100 K": 0.135, "150 K": 0.143, "200 K": 0.147, "250 K": 0.149, "300 K": 0.15, "400 K": 0.151, "500 K": 0.151, "600 K": 0.152}}, "dielectric_response": {"method": "Perturbation theory in r²SCAN+rVV10 by our DFT code, on one shifted k-point, with the ions' part from the harmonic modes at Γ. One soft mode can dominate that part in a cell.", "known_error": "These weren't checked against measurements, and defect levels in a quenched cell's gap can inflate them. In 99 chalcogenide cells the electronic constant was a median 6% above that of a method in VASP, and the static one 9%.", "electronic_dielectric_constant": 10.8, "static_dielectric_constant": 20.4, "mean_born_charges_e": {"As": 0.39, "Sb": 2.82, "Se": -1.92}}, "run_times": ["r²SCAN+rVV10 relaxation, perturbation theory with a field and Allen–Feldman sums in our DFT code (102 atoms): 1,245 s on 16 vCPUs (AMD EPYC)."]}